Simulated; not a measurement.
{"formula": "Re6Se7I4", "space_group": "R3c", "property": "point defect", "of": {"defect": "I vacancy", "site": ["I", "6a", 0, 0, 0.1397]}, "method": {"name": "HSE06 supercell at one k-point, with the atoms held where r²SCAN+rVV10 left them after a search in PBEsol, and corrected for its size", "program": "VASP 6.6.1, with our DFT code for the band gap and the permittivities, and pydefect 0.10.1 for the correction", "known_error": "Seven anion vacancies' levels were 0.5 eV from measured ones on average."}, "notes": ["Charges from +3 to −1 were calculated, in a supercell of 68 atoms whose images lie 10.3 Å apart. There, at one mean-value k-point, away from Γ, VASP relaxed eleven defect structures with PBEsol, and then, with r²SCAN+rVV10, the best at each charge that the defect held. A relaxation stops, often at its first step in the second functional, once it is predicted to gain under 4 meV more in the first or 8 meV in the second, and that gain is counted. One that runs out of steps may have up to 50 meV left. The size correction (after Kumagai and Oba) uses a static permittivity of 6.3 to 7.3 by axis. Of two sites it is on the one that is lowest at a charge of +1, by 0.37 eV in PBEsol. Its other charges were started only there, and on another site its levels may differ.", "The remaining notes are on the crystal's structure and ground state.", "The gap in r²SCAN+rVV10 is typically 20 to 30% too narrow, by our tests.", "With spin–orbit coupling a gap in r²SCAN+rVV10 is usually too narrow, so it needn't be nearer the real one than the gap without."], "caution": "Some of these results are doubtful; see the notes after them.", "values": {"host_band_gap_eV": 2.49, "stable_charges": [1, 0, -1], "transition_levels": [{"charges": "+1/0", "above_valence_band_eV": 0.41, "below_conduction_band_eV": 2.08}, {"charges": "0/-1", "above_valence_band_eV": 1.13, "below_conduction_band_eV": 1.36}]}, "structure": {"cell": {"a": 10.274, "c": 31.978}, "sites": [["Re", "18b", 0.0175, 0.1544, 0], ["Re", "18b", 0.1561, 0.018, 0.5668], ["Se", "6a", 0, 0, 0.4367], ["Se", "18b", 0.0352, 0.3001, 0.0648], ["Se", "18b", 0.0686, 0.3686, 0.169], ["I", "6a", 0, 0, 0.1397], ["I", "18b", 0.0684, 0.3992, 0.9493]], "relaxed_in": "r²SCAN+rVV10", "starting_structure": "a guess, made by putting other elements into another crystal's structure, and relaxing or resizing it with learned potentials"}, "ground_state": {"method": "r²SCAN+rVV10", "program": "our DFT code", "energy_above_hull_meV_per_atom": 0, "magnetic_order": "none"}, "notes_on_the_results": {"notes": ["VASP then ran HSE06 on three of the defect's structures and on the perfect cell, with the atoms held. Those are the states that were stable in r²SCAN or might become so, and the hybrid hasn't tested any other charge. The valence-band top is the perfect cell's highest level, moved by r²SCAN's step from its k-point to the true top, and the gap of 2.5 eV is HSE06's by our DFT code. These values leave out spin–orbit coupling, which narrows the ground state's gap by 0.29 eV.", "As the Fermi level rises through the gap, the defect's charge goes from +1 to 0, then −1. (+1/0) lies 0.41 eV above the valence-band top and 2.08 eV below the conduction-band bottom. (0/−1) lies 1.13 eV above the valence-band top and 1.36 eV below the conduction-band bottom.", "Counting from the valence-band top, the study from r²SCAN+rVV10's energies, in the same gap, has (+1/0) at 0.48 eV; (0/−1) at 1.07 eV. Not all of that study's levels are settled.", "At a charge of +1, its 3 nearest Re (at first 2.78 Å away) move about 0.1 Å outwards. At a charge of 0, with one unpaired electron and 70% of the atoms' spin on three Re and three Se, its 3 nearest Re (at first 2.78 Å away) move about 0.05 Å outwards. At a charge of −1, its 3 nearest Re (at first 2.78 Å away) move by under 0.05 Å on average.", "HSE06 often makes so wide a gap too narrow, by a few tenths of an eV or, in the widest, by over 2 eV, so levels may lie further from one edge or both than is given, and one just inside the true gap may be missed.", "The remaining notes are on the crystal's structure and ground state.", "The ground state's band edges weren't searched for again with spin–orbit coupling, so its gap with that may be too wide."]}, "run_times": {"this_property": ["Our DFT code, r²SCAN single point (34 atoms, 16 k-points): 32 s on 4 vCPUs (Intel Xeon).", "Our DFT code, r²SCAN single point (34 atoms, 50 k-points): 42 s on 16 vCPUs (Intel Xeon).", "Our DFT code, r²SCAN single point with band energies, 3 runs (34 atoms): from 26 s (16 k-points, bands at 19 k-points) to 31 s (16 k-points, bands at 14 k-points) on 16 vCPUs, summing to 84 s.", "Our DFT code, HSE06 single point with band energies (34 atoms, 2×2×2 k-mesh, bands at 1 k-point): 7.7 min on 32 vCPUs (Intel Xeon).", "Our DFT code, r²SCAN DFPT Γ-point phonons, permittivity and Born charges with their ground state (34 atoms, 16 k-points, further k-points of its own for the field's response): 8.0 min on 16 vCPUs (Intel Xeon).", "pydefect, finite-size charge corrections, 13 runs: 2 to 4 s each on 4 vCPUs, summing to 31 s.", "Its runs, timed or not, include those on the perfect crystal, and the semilocal search for the defect's structures."]}}